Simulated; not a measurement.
{"step": "Ru(EtCp)(dmpd)* → Ru(CH3C(CH2)CHC(CH2)CH2)(EtCp)* + H*", "covered_by": "O*, 10 in the cell, or 5.9 a nm²", "abbreviations": {"dmpd": "2,4-dimethylpentadienyl, C7H11", "EtCp": "ethylcyclopentadienyl, C7H9"}, "face": "Ru(10-15)", "about": "Part of a network of reactions for the thermal atomic layer deposition of Ru on itself. The slab was cut from the crystal at rev-vdW-DF2's lattice (a = 2.711, c = 4.276 Å), and is 7.2 Å thick, with its lowest 50% of atoms held. It has narrow (0001) terraces, between steps of both close-packed sorts. In rev-vdW-DF2's tests of this slab with Cl, CO and an adatom, a finer k-mesh than the energies' moved an energy of adsorption by up to 0.01 eV (0.6%), a wider cell (where the site was the same) by 0.01 eV (0.6%), and more held layers by 0.13 eV (7.0%), where the percentages are of those energies' mean size.", "method": "Plane-wave PAW DFT in our DFT code. rev-vdW-DF2 made the structures and vibrations, from starts that learned potentials proposed, and r²SCAN+rVV10, optB88-vdW and RPBE are single points on those structures. optB88-vdW is close kin to rev-vdW-DF2, so their agreement shows little. RPBE has no dispersion, so it binds large fragments too weakly, to the slab and to each other. A star marks what is adsorbed. Energies are electronic, with no zero-point energy unless they say so. PET-MAD ran with D3 dispersion. The slab is Ru100, with its lowest 50 atoms held, in a cell of 1.69 nm² by 25 Å, with a dipole correction. Its k-mesh is 2×2 shifted for structures and 2×2 shifted for energies, which are extrapolated from a Gaussian smearing of 0.2 eV. Each energy had a search for lower electronic states. rev-vdW-DF2's also tested for a magnet, and the other methods have spin only where it found one. In a bond or a structure the slab's atoms are marked (s) and the layer's (l), and z is from the slab's highest atom under the layer alone. Atoms count as bonded within 1.22 times the sum of their covalent radii plus 0.1 Å, and hollows of different stacking aren't told apart. Wavenumbers are with the slab held still, so by the reduced mass the stretch of a bond to one of its atoms is too low, by up to about half where that atom is much the lighter. The layer is held still too, so the stretch of a heavy atom's bond to one of its light atoms can be several times too low. The layer's copies are spectators, and whatever the equation names is added to them. Every structure has that same count, which stay whole on the slab but are arranged anew, and its energy is taken against the layer alone, as its own search arranged it, which needn't be the lowest way. What is added can squeeze the spectators into the rest of a small cell, which can cost more than on a wide face at this coverage. Only a metal atom that is added, bare or in a complex, may bond to spectators, and not if one of its ligands is their like. Any other bond to one counts as another species, and so as another step. Whether such a layer would form, or last at a process's temperature, isn't tested here. Each reactant and product is at its lowest found, in a cell of its own with the whole layer. But Ru(EtCp)(dmpd)* was sought by landing the free molecule, so a lower form may lie behind a barrier. A path may pass through such a form, and the values still count from the given one.", "the_layer_alone_in_rev-vdW-DF2": {"copies_by_their_bonds": {"O to 3 Ru": 8, "O to 2 Ru": 2}}, "search": "The learned potential PET-MAD began 18 scans and 40 guesses with the bonds half made, tried tops in 64 further arrangements of the spectators, and refined the lowest. A further search put DFT's top on the clean face among the spectators. Another search began from a low pose of Ru(EtCp)(dmpd)* that DFT had relaxed. DFT tried only the lowest few paths, and a lower one may exist. Moves between sites, of the spectators too, are taken to be faster than the step.", "known_errors": ["Against 15 barriers of small molecules on Ru, Rh, Ir and NiAl, derived from measurements (three are those of functionals that match molecular beams, one of them RPBE), the mean absolute error was 0.41 eV (46% of the mean size) in rev-vdW-DF2, 0.50 (55%) in r²SCAN+rVV10, 0.35 (39%) in optB88-vdW and 0.16 (18%) in RPBE. On average rev-vdW-DF2 put the 7 from the gas 0.56 eV (77%) too low, the 5 splittings on the surface 0.29 eV (31%) too low and the 3 recombinations 0.28 eV (22%) too high. In rev-vdW-DF2, 29 differences between them of over 0.2 eV (0.87 on average) were 58% off, and 86% had the right sign. So rev-vdW-DF2 missed our pass mark (0.2 eV and 25%, with differences under 50% off and 85% right in sign). RPBE met it. Trends between faces are barely tested. No measured case had a halogen, a precursor or a large ligand, or was on Mo or a silicide.", "In all 26 whole reactions that were checked against tabulated enthalpies (of metal halides, carbonyls and RuO₄), all four methods put the way from the gaseous precursor to the film too far uphill, by a mean 1.6 to 1.9 eV a molecule (47% to 57% of the mean size). Their spread doesn't show this error, and how it's shared among the steps is unknown.", "That check is of clean faces. Among spectators only two values were checked, water's binding among O on Ru and CO's barrier to burning among O on Rh (with 0.44 of a layer, against the measured 0.5), and the mean absolute error was 0.18 eV (20% of the mean size) in rev-vdW-DF2, 0.33 (37%) in r²SCAN+rVV10, 0.18 (21%) in optB88-vdW and 0.27 (30%) in RPBE. These are too few for a pass.", "A lower arrangement may exist. A fragment that is no step's reactant has seldom had such a start.", "Of 161 random states and tops on covered faces, a search twice as long from another seed found one lower by over 0.1 eV for 29 (18%), by 1.12 eV at most, and only a higher one for 25. It found one for 1 of the 2 that had none.", "In 14 random cases with no spin in the narrower cells, VASP's r²SCAN+rVV10 gave the saddles' heights over their two ends within 0.008 eV of this program's on average (1.0% of their mean size), and 0.04 eV at worst."], "outcome": "The top is a saddle that was converged on DFT's forces, with a negative curvature along its mode. DFT relaxations from its two sides gave the structures before and after it. Those could stop at 0.05 eV/Å, so either may be a shelf and no true minimum.", "top_above_the_reactants_eV": {"covered": {"rev-vdW-DF2": 0.96, "r²SCAN+rVV10": 1.05, "optB88-vdW": 1.02, "RPBE": 1.02, "range": "0.09 eV, 9% of their mean size (0.09 eV without RPBE)"}, "clean": {"r²SCAN+rVV10": -1.09, "optB88-vdW": -0.65, "RPBE": -0.15}}, "top_above_the_free_molecule_eV": {"covered": {"rev-vdW-DF2": -2.16, "r²SCAN+rVV10": -2.42, "optB88-vdW": -2.34, "RPBE": 0.66, "range": "3.08 eV, 163% of their mean size (0.26 eV without RPBE)", "signs": "differ, but only by RPBE's"}, "clean": {"rev-vdW-DF2": -5.05, "r²SCAN+rVV10": -5.79, "optB88-vdW": -4.82, "RPBE": -1.69}}, "rise_of_the_top_from_the_clean_face_eV": {"rev-vdW-DF2": 2.89, "r²SCAN+rVV10": 3.37, "optB88-vdW": 2.47, "RPBE": 2.35, "range": "1.02 eV, 37% of their mean size (0.90 eV without RPBE)", "signs": "agree"}, "entrance": "PET-MAD pressed the molecule through the layer onto the slab and lifted it off in several ways, and DFT relaxed only the highest point of the lowest one or two, with the height of its centre held and springs that keep its bonds from stretching far, which can raise it. A point whose layer then moved by over 0.8 Å is passed over, so the easiest way in may be lower. It lay 2.6 Å from the slab, and at -0.72 eV against the free molecule in rev-vdW-DF2. So no clear barrier over the gas was seen, but the potential may hide one further in.", "rates": {"about": "By transition-state theory, at kT/h over the highest in free energy of the top and the two sides, with no tunnelling, diffusion or count of equivalent paths. Where two fragments meet, a constant is per site, and is to be multiplied by both coverages. The adsorbate's atoms vibrate harmonically on a rigid slab, with imaginary modes and those under 50 cm⁻¹ raised to that, which understates the entropy of what is loosely bound. They leave out the layer's own vibrations and the entropy of its arrangements. The products apart have no energy here, so no rise to them is counted.", "°C": [200, 300, 400], "forward": {"rev-vdW-DF2_zero_point_change_to_the_top_eV": -0.12, "rev-vdW-DF2_prefactor_over_the_top_at_300_°C_per_s": "2.9e+12", "log10_rate_constant_per_s": {"rev-vdW-DF2": [3.5, 5.1, 6.2], "r²SCAN+rVV10": [2.5, 4.2, 5.5], "optB88-vdW": [2.9, 4.6, 5.8], "RPBE": [2.8, 4.5, 5.7], "range": [1.0, 0.9, 0.7], "range_without_RPBE": [1.0, 0.9, 0.7]}}, "from_the_gas": {"about": "Of an ideal gas that is trapped at every collision, and then either leaves or takes this step, on 15 sites a nm². It assumes a free way to where the path begins, which may be a ready hole in the layer, so the real chance may be orders of magnitude lower.", "collisions_per_site_and_s_at_10_Pa": [4700.0, 4300.0, 4000.0], "log10_chance_per_collision_if_the_way_in_is_free": {"rev-vdW-DF2": [0.0, 0.0, 0.0], "r²SCAN+rVV10": [0.0, 0.0, 0.0], "optB88-vdW": [0.0, 0.0, 0.0], "RPBE": [-12.3, -11.2, -10.3], "range": [12.3, 11.2, 10.3], "range_without_RPBE": [0.0, 0.0, 0.0]}}}, "in_rev-vdW-DF2": {"apart": {"Ru(EtCp)(dmpd)*": "Ru to 3 Ru; C to 1 Ru (×4)"}, "along_the_path": {"before": {"eV_against_the_top_on_the_structures_mesh": -0.72, "parting_C16–H19_Å": 1.1, "bonded": "Ru to 3 Ru; C to 1 Ru (×4)"}, "top": {"eV_against_the_top_on_the_structures_mesh": 0.0, "parting_C16–H19_Å": 1.71, "bonded": "Ru to 3 Ru; C to 1 Ru (×5); H to 2 Ru"}, "after": {"eV_against_the_top_on_the_structures_mesh": -0.43, "parting_C16–H19_Å": 2.52, "bonded": "Ru to 3 Ru; C to 1 Ru (×5); H to 3 Ru"}}, "at_the_top": {"bonds_to_the_slab_Å": {"Ru1–Ru(s)": [2.46, 2.71, 2.83], "C2–Ru(s)": [2.2], "C10–Ru(s)": [2.22], "C12–Ru(s)": [2.2], "C13–Ru(s)": [2.17], "C16–Ru(s)": [2.35], "H19–Ru(s)": [1.78, 1.83]}, "own_bonds_Å": {"C2–C5": 1.43, "C5–C6": 1.51, "C5–C10": 1.45, "C10–C12": 1.44, "Ru1–C13": 2.35, "C12–C13": 1.48, "C12–C16": 1.43, "C20–C24": 1.53, "Ru1–C27": 2.23, "C24–C27": 1.49, "Ru1–C28": 2.21, "C27–C28": 1.43, "Ru1–C30": 2.19, "C28–C30": 1.44, "Ru1–C32": 2.21, "C30–C32": 1.43, "Ru1–C34": 2.22, "C27–C34": 1.44, "C32–C34": 1.43}, "bader_charge_e": 0.25, "bader_charges_e": {"Ru1": 0.43, "C2": -0.13, "C5": -0.04, "C6": 0.01, "C10": -0.12, "C12": -0.06, "C13": -0.27, "C16": -0.1, "C20": 0.03, "C24": 0.07, "C27": -0.07, "C28": -0.12, "C30": -0.1, "C32": -0.07, "C34": -0.11}, "work_function_eV": {"the_layer_alone": 5.87, "with_it": 4.6}, "wavenumbers_cm-1": "537i 53 55 67 86 88 94 115 126 134 168 170 203 215 219 238 279 295 313 316 327 353 361 372 382 394 432 444 496 533 560 584 589 626 653 685 730 765 811 824 824 836 858 859 874 890 898 906 912 962 963 988 992 1003 1010 1030 1031 1035 1043 1045 1049 1055 1161 1195 1218 1241 1245 1287 1289 1316 1331 1348 1353 1354 1366 1377 1383 1402 1414 1429 1440 1442 1444 1448 1465 1479 2785 2853 2918 2944 2961 2987 2999 3014 3025 3030 3038 3052 3064 3115 3127 3139 3157 3163 3174", "to_the_nearest_spectators_Å": ["H35–O(l) 2.00", "H17–O(l) 2.11", "H33–O(l) 2.28"], "structure_Å": "Ru1 0.00 0.00 1.63; C2 1.45 -6.12 2.05; H3 0.42 -6.45 2.11; H4 2.16 -6.81 2.52; C5 1.83 -4.74 2.12; C6 3.25 -4.45 2.54; H7 3.65 -3.53 2.08; H8 3.25 -4.30 3.63; H9 3.93 -5.28 2.31; C10 1.01 -3.55 2.00; H11 1.56 -2.61 2.17; C12 -0.41 -3.40 1.83; C13 -1.08 -2.08 1.83; H14 -2.18 -2.15 1.81; H15 -0.83 -1.51 2.76; C16 -1.17 -4.54 1.45; H17 -2.22 -4.37 1.22; H18 -0.96 -5.52 1.88; H19 -0.74 -5.24 -0.05; C20 3.91 1.25 3.87; H21 3.83 2.31 3.62; H22 3.60 1.10 4.91; H23 4.97 0.95 3.78; C24 3.06 0.40 2.91; H25 3.42 0.56 1.88; H26 3.19 -0.67 3.12; C27 1.62 0.77 2.97; C28 0.61 0.12 3.75; H29 0.77 -0.77 4.37; C30 -0.64 0.81 3.56; H31 -1.60 0.55 4.00; C32 -0.40 1.90 2.68; H33 -1.14 2.63 2.36; C34 0.98 1.87 2.31; H35 1.48 2.60 1.68; Ru(s) 0.45 0.70 -0.95; Ru(s) -2.00 0.96 -0.12; Ru(s) -0.74 -1.45 -0.22; Ru(s) 1.92 -6.20 -0.10; Ru(s) 0.46 -3.93 -0.12; Ru(s) -1.46 -4.94 -1.70; O(l) 3.19 3.54 1.27; O(l) -3.62 -3.13 0.24; O(l) -3.00 1.87 1.26"}}, "notes": ["The two faces' tops are bound in unlike ways, so their difference includes a change of path.", "Where a top lies below the reactants or the products, the barrier is only the rise to the higher of those."], "run_times": ["a search for a fragment's layers with the learned potential PET-MAD (140 atoms): 4,876 s on 16 vCPUs (AMD EPYC).", "anneals by molecular dynamics, and relaxations with a learned potential, and not DFT (110 atoms): 48 s on one shared H100.", "relaxations with a learned potential, and not DFT (110 atoms): 1 s on one shared H100.", "rev-vdW-DF2 relaxation of a slab in our DFT code, 5 runs (110 atoms): 116 to 188 s each on 16 vCPUs (AMD EPYC).", "rev-vdW-DF2 single point on a slab in our DFT code, with a search for lower electronic states, 4 runs (110 to 145 atoms): 81 to 1,375 s each on 16 vCPUs (AMD EPYC, Intel Xeon).", "a search for a fragment's poses with the learned potential PET-MAD (135 atoms): 2,777 s on 16 vCPUs (AMD EPYC).", "a search for a step's saddles with the learned potential PET-MAD, 4 runs (135 to 145 atoms): 664 to 4,043 s each on 16 vCPUs (AMD EPYC, Intel Xeon).", "a search for a fragment's poses among spectators with the learned potential PET-MAD (145 atoms): 1,449 s on 16 vCPUs (AMD EPYC).", "rev-vdW-DF2 search for a saddle and its ends in our DFT code, with the learned potential PET-MAD choosing the steps, 2 runs (145 atoms): 2,611 to 2,893 s each on 16 vCPUs (AMD EPYC, Intel Xeon).", "r²SCAN+rVV10 single point on a slab in our DFT code, with a search for lower electronic states, 2 runs (110 to 145 atoms): 335 to 704 s each on 16 vCPUs (AMD EPYC, Intel Xeon).", "optB88-vdW single point on a slab in our DFT code, with a search for lower electronic states, 2 runs (110 to 145 atoms): 90 to 96 s each on 16 vCPUs (AMD EPYC).", "RPBE single point on a slab in our DFT code, with a search for lower electronic states, 2 runs (110 to 145 atoms): 60 to 61 s each on 16 vCPUs (AMD EPYC).", "rev-vdW-DF2 force constants of an adsorbate by finite differences in our DFT code, 6 runs (145 atoms): 1,397 to 4,504 s each on 16 vCPUs (AMD EPYC, Intel Xeon)."]}